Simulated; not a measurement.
{"material": "amorphous SiO₂/largely crystalline HfO₂ with an oxide layer of 50% Ca and 50% Mg, at 10.9×10¹⁴ cations/cm²", "family": "thinner and thicker dipole layers between amorphous silica and largely crystalline hafnia", "design": {"dopant": "Ca", "codopant": "Mg", "share": 50, "cations": 12}, "added_cations_1e14_per_cm2": {"Ca": 5.44, "Mg": 5.44}, "method": "Learned potentials made this structure. NEP89 quenched the two films, and PET-MAD relaxed them, and then, with every mass set to 25 u, melted the middle of the stack at 5000 K, held it at 3200 K for 4.5 ps, cooled it to 1400 K in 9 ps and then to 100 K, and relaxed it. r²SCAN at 500 eV (PAW, Γ point, dipole correction) then relaxed it for up to 12 steps, towards 0.12 eV/Å. Atoms tagged 0 stayed where the potentials put them, and those tagged 2 moved as one body. The undoped stacks' and crystalline oxides' values were calculated beforehand in the DFT code, with the same PAW files. A threshold shift is the vacuum step of a blank, which is the same stack with a layer of HfO₂, less this stack's. The blank's layer has as many cations as this one. What HSE06 adds to the blank is taken from a blank with eight. No cell was tested for whether bonds still join the silica to the hafnia.", "check_against_measurements": "At this dose the method failed its check. With La, Al and Y, mean shifts from the blank were 0.37 V off, where predicting no shift gives 0.29, though the three came out in the measured order. From the stack with no layer, which wasn't the check's zero, they were 0.20 V off. The measured values were interpolated or scaled from other doses, and the other elements and quantities are unchecked at this one. No measured shift was compared for Ca. Measured with Mg alone, in other stacks: −0.2 V (Ritzenthaler et al., ICICDT 2015) and −0.5 V (Sato et al., VLSI Symposium 2008), both at unknown doses.", "limits": "There is no silicon channel, gate metal or fixed charge, and the layer was put at the interface by hand. The potentials have no explicit long-range electrostatics. PET-MAD's energies favour large dipoles more than r²SCAN's do, so it probably exaggerates differences between layers. The slab's free faces can set its gap. The melt's height is fixed by an assumed volume for each oxide, which the added thickness mostly repeats.", "note": "This is one small glass. Its step scatters from glass to glass by 0.6 to 1.2 V, depending on the layer, so only the mean of many is a prediction. A state's shares are as the DFT code divides it among the atoms, and another division would give other shares.", "zero_of_the_shifts": "The blank only adds HfO₂ to HfO₂, which should shift nothing, yet its vacuum step lies 0.41 ± 0.05 V from that of the stack with no layer, for an unknown cause. So the zero of these shifts is unsure by about that much, and those from the blank were mostly more negative than the measured ones.", "threshold_shift_of_all_cells_V": {"mean": -1.0, "standard_error": 0.08, "cells": 127, "mean_from_the_stack_with_no_layer": -0.579}, "r2SCAN": {"vacuum_step_hafnia_less_silica_eV": -0.672, "slab_gap_eV": 4.264, "highest_filled_state_shares": {"O": 0.95, "Si": 0.0, "Hf": 0.03, "Ca": 0.01, "Mg": 0.01}, "lowest_empty_state_shares": {"O": 0.61, "Si": 0.11, "Hf": 0.08, "Ca": 0.07, "Mg": 0.12}, "threshold_shift_V": -1.266, "largest_force_left_eV_per_angstrom": 0.088, "dopants": {"Ca": {"effective_coordination_number": 4.7, "oxygen_bond_angstrom": 2.316, "share_of_its_oxygens_on_Si": 0.61, "share_of_its_oxygens_on_Hf": 0.54}, "Mg": {"effective_coordination_number": 3.92, "oxygen_bond_angstrom": 1.993, "share_of_its_oxygens_on_Si": 0.6, "share_of_its_oxygens_on_Hf": 0.4}}, "Si_O_Si_bridges": 40, "oxygens_on_one_Si": 17, "O_O_bonds": 0}, "structure_from_the_learned_potentials": {"cell_angstrom": [10.5, 10.5, 29.0], "elements": "O O Si O O O O Si O O O Si O O O Si O Si Si O O O O O O O Si O Si Si O O O Si O O Si O Si O Si O O O O Si O O Si O Si O O O O Si O O Si O O Si Si O O Si Si O Si Si O O O Hf O Hf O Hf Hf Hf Hf Hf O O O O O Hf O O O O O O O Hf O Hf O Hf O Hf O O Hf O Hf O Hf O O O Hf O O O O Hf O O O O O Hf O Hf Hf O O O Hf O Hf O O O O Hf O Hf O O O O O Ca Ca Ca Mg O Mg O Ca O Mg O O O Ca O O O Mg O Mg Mg Ca O", "tags": "011101100111100111110100110110010101000001100110000011000111101100001101111222121222221211121211222122211122121111222122121211211211111122222121111111111111111111111111", "positions_angstrom": [[8.967, 6.445, 8.121], [3.716, 5.67, 15.552], [1.088, 3.453, 11.708], [5.047, 6.699, 9.748], [9.405, 0.626, 8.007], [8.362, 6.325, 12.284], [9.154, 4.906, 10.214], [9.169, 3.607, 6.252], [5.308, 5.463, 5.293], [5.599, 1.27, 11.954], [8.913, 8.565, 12.761], [7.595, 7.966, 11.87], [4.115, 5.606, 12.062], [7.286, 8.563, 7.884], [1.901, 3.538, 7.534], [3.12, 7.118, 15.992], [9.313, 10.258, 10.819], [2.027, 4.352, 8.901], [9.975, 10.274, 9.285], [2.96, 9.265, 9.587], [4.008, 9.13, 7.373], [3.612, 4.694, 9.087], [6.119, 5.39, 7.726], [0.86, 5.498, 8.794], [6.868, 9.569, 11.855], [8.087, 1.188, 13.015], [3.455, 10.267, 8.369], [8.463, 3.836, 12.497], [1.901, 9.824, 10.638], [6.698, 5.622, 6.174], [3.082, 10.198, 5.212], [0.948, 0.255, 9.672], [2.336, 0.606, 7.545], [10.077, 9.475, 12.088], [7.866, 4.524, 5.827], [2.426, 2.826, 12.413], [9.377, 0.523, 6.38], [7.292, 7.122, 5.818], [1.704, 3.716, 5.931], [3.676, 7.601, 5.078], [1.979, 0.696, 5.95], [0.878, 8.762, 11.37], [6.096, 7.294, 12.237], [3.804, 6.419, 7.258], [4.608, 0.813, 8.892], [3.181, 2.112, 15.427], [6.225, 10.413, 14.353], [8.884, 2.026, 5.928], [8.414, 7.812, 8.795], [9.402, 3.874, 7.837], [4.685, 5.792, 8.449], [0.396, 0.261, 5.802], [1.503, 3.444, 10.14], [4.103, 3.198, 14.633], [2.661, 4.949, 5.368], [9.754, 5.168, 8.742], [0.123, 4.007, 5.57], [10.435, 2.27, 12.035], [8.732, 2.278, 11.928], [6.506, 4.98, 10.964], [7.824, 7.737, 10.27], [7.172, 8.71, 6.25], [8.048, 4.992, 11.391], [8.098, 2.145, 10.499], [8.358, 9.813, 5.881], [4.127, 9.036, 5.757], [3.829, 6.07, 5.675], [2.122, 2.226, 5.374], [5.35, 6.134, 11.271], [6.594, 0.375, 12.844], [5.762, 9.239, 5.584], [9.758, 8.742, 8.8], [5.045, 4.472, 17.972], [8.153, 2.321, 17.49], [0.343, 9.996, 16.142], [3.826, 9.427, 22.387], [0.324, 5.546, 23.867], [2.073, 1.591, 23.491], [5.348, 4.303, 15.958], [7.321, 4.183, 22.397], [5.405, 5.64, 19.707], [2.074, 6.843, 23.495], [9.064, 5.593, 21.916], [7.326, 7.991, 23.922], [9.062, 0.342, 21.904], [0.324, 7.989, 23.918], [3.936, 9.584, 20.251], [0.323, 4.18, 22.393], [7.248, 9.61, 20.254], [7.638, 8.223, 15.973], [9.828, 1.457, 18.496], [5.577, 8.313, 22.107], [7.307, 1.612, 19.349], [2.073, 5.592, 21.912], [0.282, 6.755, 19.394], [2.271, 0.309, 19.795], [7.321, 2.738, 23.92], [7.323, 9.429, 22.388], [9.07, 3.067, 22.104], [9.102, 5.452, 19.562], [9.073, 8.313, 22.104], [0.322, 9.428, 22.389], [7.318, 0.296, 23.862], [0.293, 4.401, 20.33], [7.341, 8.638, 17.892], [0.412, 10.005, 20.285], [9.069, 1.592, 23.49], [5.572, 3.066, 22.106], [1.88, 5.686, 19.767], [5.575, 5.595, 21.914], [4.046, 1.624, 19.789], [2.604, 0.247, 11.734], [0.616, 1.267, 16.95], [2.673, 0.755, 14.667], [3.825, 0.293, 23.861], [2.075, 3.063, 22.101], [0.324, 2.736, 23.913], [9.023, 0.201, 19.8], [5.571, 0.343, 21.902], [3.824, 7.988, 23.918], [7.225, 4.827, 20.202], [2.074, 8.313, 22.103], [8.35, 6.784, 18.173], [5.575, 6.842, 23.5], [2.325, 9.625, 18.223], [3.477, 3.112, 18.533], [5.572, 1.589, 23.491], [2.077, 4.48, 18.201], [1.858, 1.81, 18.529], [0.316, 0.296, 23.86], [5.705, 0.462, 19.802], [4.376, 8.137, 16.328], [3.961, 8.353, 18.439], [9.64, 2.23, 16.063], [6.567, 5.654, 15.372], [8.978, 4.164, 18.015], [7.32, 5.546, 23.878], [9.072, 6.843, 23.5], [3.82, 2.735, 23.92], [3.824, 4.18, 22.394], [2.071, 0.34, 21.908], [3.621, 6.846, 19.802], [3.824, 5.545, 23.869], [3.813, 4.3, 20.242], [9.108, 9.275, 18.484], [5.859, 7.769, 14.671], [0.34, 4.411, 16.676], [6.604, 0.636, 9.861], [8.22, 6.266, 16.25], [9.836, 5.768, 15.344], [1.612, 9.508, 14.734], [2.217, 7.702, 14.801], [8.712, 10.225, 15.074], [5.482, 9.904, 18.076], [1.51, 1.192, 13.066], [7.633, 0.352, 16.921], [2.422, 7.094, 17.466], [5.835, 7.35, 18.697], [0.458, 8.294, 17.791], [6.601, 2.76, 16.276], [0.74, 4.804, 12.487], [1.761, 2.757, 15.916], [3.838, 1.722, 11.423], [0.218, 10.245, 13.368], [5.834, 0.776, 16.241], [9.69, 5.429, 13.505], [2.825, 4.951, 13.58], [4.09, 1.867, 16.787]]}, "structure_after_r2SCAN": {"cell_angstrom": [10.5, 10.5, 29.0], "elements": "O O Si O O O O Si O O O Si O O O Si O Si Si O O O O O O O Si O Si Si O O O Si O O Si O Si O Si O O O O Si O O Si O Si O O O O Si O O Si O O Si Si O O Si Si O Si Si O O O Hf O Hf O Hf Hf Hf Hf Hf O O O O O Hf O O O O O O O Hf O Hf O Hf O Hf O O Hf O Hf O Hf O O O Hf O O O O Hf O O O O O Hf O Hf Hf O O O Hf O Hf O O O O Hf O Hf O O O O O Ca Ca Ca Mg O Mg O Ca O Mg O O O Ca O O O Mg O Mg Mg Ca O", "tags": "011101100111100111110100110110010101000001100110000011000111101100001101111222121222221211121211222122211122121111222122121211211211111122222121111111111111111111111111", "positions_angstrom": [[8.967, 6.445, 8.121], [3.76, 5.582, 15.465], [1.009, 3.429, 11.688], [5.021, 6.706, 9.745], [9.405, 0.626, 8.007], [8.304, 6.281, 12.255], [9.137, 4.875, 10.206], [9.169, 3.607, 6.252], [5.308, 5.463, 5.293], [5.564, 1.199, 11.987], [8.893, 8.502, 12.726], [7.562, 7.913, 11.849], [4.086, 5.543, 12.035], [7.286, 8.563, 7.884], [1.901, 3.538, 7.534], [3.098, 7.006, 15.893], [9.273, 10.238, 10.802], [2.023, 4.345, 8.906], [9.956, 10.274, 9.283], [2.934, 9.278, 9.581], [4.008, 9.13, 7.373], [3.61, 4.687, 9.076], [6.119, 5.39, 7.726], [0.86, 5.498, 8.794], [6.852, 9.512, 11.842], [8.044, 1.133, 13.005], [3.455, 10.267, 8.369], [8.384, 3.795, 12.488], [1.872, 9.824, 10.635], [6.698, 5.622, 6.174], [3.082, 10.198, 5.212], [0.92, 0.268, 9.684], [2.336, 0.606, 7.545], [10.036, 9.43, 12.046], [7.866, 4.524, 5.827], [2.316, 2.802, 12.446], [9.377, 0.523, 6.38], [7.292, 7.122, 5.818], [1.704, 3.716, 5.931], [3.676, 7.601, 5.078], [1.979, 0.696, 5.95], [0.844, 8.733, 11.325], [6.057, 7.248, 12.212], [3.804, 6.419, 7.258], [4.608, 0.813, 8.892], [3.168, 2.013, 15.314], [6.211, 10.283, 14.338], [8.884, 2.026, 5.928], [8.414, 7.812, 8.795], [9.402, 3.874, 7.837], [4.685, 5.792, 8.449], [0.396, 0.261, 5.802], [1.484, 3.438, 10.138], [4.091, 3.082, 14.498], [2.661, 4.949, 5.368], [9.754, 5.168, 8.742], [0.123, 4.007, 5.57], [10.355, 2.246, 11.999], [8.655, 2.24, 11.923], [6.467, 4.949, 10.919], [7.807, 7.71, 10.252], [7.172, 8.71, 6.25], [8.005, 4.94, 11.362], [8.017, 2.12, 10.497], [8.358, 9.813, 5.881], [4.127, 9.036, 5.757], [3.829, 6.07, 5.675], [2.122, 2.226, 5.374], [5.314, 6.096, 11.251], [6.567, 0.294, 12.852], [5.762, 9.239, 5.584], [9.754, 8.741, 8.795], [5.021, 4.341, 17.861], [8.142, 2.164, 17.38], [0.327, 9.846, 16.028], [3.77, 9.334, 22.273], [0.268, 5.453, 23.753], [2.017, 1.497, 23.376], [5.345, 4.144, 15.852], [7.265, 4.09, 22.283], [5.352, 5.52, 19.594], [2.018, 6.75, 23.381], [9.008, 5.5, 21.801], [7.27, 7.898, 23.807], [9.006, 0.249, 21.79], [0.268, 7.895, 23.803], [3.885, 9.479, 20.132], [0.268, 4.087, 22.278], [7.189, 9.497, 20.129], [7.586, 8.069, 15.911], [9.815, 1.264, 18.351], [5.521, 8.219, 21.992], [7.274, 1.496, 19.232], [2.017, 5.499, 21.797], [0.221, 6.589, 19.224], [2.226, 0.207, 19.681], [7.265, 2.645, 23.805], [7.267, 9.336, 22.273], [9.014, 2.973, 21.989], [9.042, 5.3, 19.464], [9.017, 8.22, 21.989], [0.267, 9.335, 22.274], [7.262, 0.203, 23.747], [0.248, 4.264, 20.215], [7.284, 8.504, 17.83], [0.372, 9.888, 20.174], [9.013, 1.499, 23.375], [5.516, 2.973, 21.991], [1.824, 5.554, 19.652], [5.519, 5.502, 21.799], [4.004, 1.515, 19.672], [2.542, 0.231, 11.76], [0.617, 1.121, 16.818], [2.666, 0.632, 14.594], [3.769, 0.2, 23.746], [2.019, 2.97, 21.986], [0.268, 2.643, 23.798], [8.994, 0.048, 19.678], [5.515, 0.25, 21.787], [3.768, 7.894, 23.803], [7.16, 4.69, 20.102], [2.018, 8.22, 21.989], [8.232, 6.622, 18.127], [5.519, 6.749, 23.386], [2.259, 9.521, 18.112], [3.442, 3.008, 18.429], [5.516, 1.496, 23.376], [2.043, 4.359, 18.076], [1.823, 1.704, 18.402], [0.26, 0.202, 23.746], [5.665, 0.364, 19.699], [4.314, 8.067, 16.222], [3.896, 8.246, 18.345], [9.632, 2.075, 15.943], [6.585, 5.475, 15.282], [8.948, 4.007, 17.915], [7.264, 5.453, 23.763], [9.016, 6.75, 23.385], [3.764, 2.642, 23.805], [3.768, 4.086, 22.28], [2.015, 0.247, 21.793], [3.551, 6.728, 19.684], [3.768, 5.452, 23.755], [3.755, 4.193, 20.128], [9.072, 9.08, 18.415], [5.824, 7.578, 14.622], [0.301, 4.266, 16.59], [6.541, 0.583, 9.895], [8.188, 6.124, 16.214], [9.83, 5.71, 15.319], [1.617, 9.371, 14.619], [2.187, 7.533, 14.674], [8.685, 10.042, 15.021], [5.425, 9.808, 17.964], [1.392, 1.171, 13.084], [7.619, 0.185, 16.862], [2.377, 6.973, 17.345], [5.754, 7.247, 18.613], [0.415, 8.157, 17.664], [6.584, 2.594, 16.184], [0.664, 4.787, 12.453], [1.728, 2.652, 15.752], [3.792, 1.713, 11.622], [0.162, 10.192, 13.329], [5.799, 0.604, 16.208], [9.64, 5.435, 13.478], [2.751, 4.934, 13.543], [4.062, 1.795, 16.681]]}, "run_times": ["melt and quench of 2 cells with the learned potential PET-MAD, 64 runs (168 atoms): 3,122 to 6,261 s each on 4 vCPUs (AMD EPYC, Intel Xeon).", "r²SCAN relaxation, 127 runs (168 atoms): 114 to 1,164 s each on 16 vCPUs (AMD EPYC, Intel Xeon).", "HSE06 single point, 4 runs (168 atoms): 612 to 856 s each on 16 vCPUs (AMD EPYC, Intel Xeon)."]}